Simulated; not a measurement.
{"formula": "K2Li2PuS4", "space_group": "C2/m", "property": "band gap", "method": {"name": "HSE06, without phonons or spin–orbit coupling", "program": "dft", "known_error": "We have no test on such magnets, and in our tests on four magnetic dioxides of actinides HSE06 missed the measured gap by 0.3 eV on average."}, "notes": ["Whether the gap is direct is judged in the zone of the magnetic cell, which is twice as large as the crystal's primitive cell and folds its bands.", "Spin–orbit coupling, which is left out, splits a partly filled f shell, and may change this gap markedly.", "The remaining notes are on the crystal's structure and ground state.", "A partly filled 5f shell has several states in r²SCAN, and a calculation can end in one that is up to 0.1 eV per atom above the lowest, with another gap and another ranking of the magnetic orders.", "r²SCAN puts the filled 5f levels of plutonium too high and the empty ones too low, so the real gap may be much wider than r²SCAN's.", "r²SCAN can choose the wrong magnetic order, or give one to a crystal that really has none."], "caution": "The crystal's structure or ground state is in some doubt; see the notes after the results.", "values": {"band_gap_eV": 2.08, "gap_type": "direct", "least_direct_gap_eV": 2.08, "band_gap_with_spin_orbit_eV": null}, "structure": {"cell": {"a": 14.696, "b": 4.075, "c": 7.438, "beta": 110.31}, "sites": [["K", "4i", 0.1379, 0, 0.5618], ["Li", "4i", 0.3179, 0, 0.012], ["Pu", "2a", 0, 0, 0], ["S", "4i", 0.1949, 0, 0.1692], ["S", "4i", 0.4833, 0, 0.2305]], "relaxed_in": "r²SCAN", "starting_structure": "a calculated one from the Alexandria database"}, "ground_state": {"method": "r²SCAN", "program": "dft", "energy_above_hull_meV_per_atom": 3, "band_gap_eV": 0.98, "band_gap_with_spin_orbit_eV": 0.86, "magnetic_order": "antiferromagnetic"}, "notes_on_the_results": {"notes": ["HSE06 with spin–orbit coupling isn't set up here for magnets. The change that the coupling makes in r²SCAN would leave a gap of 1.96 eV, but what it does to this partly filled shell there needn't hold in HSE06.", "The remaining notes are on the crystal's structure and ground state.", "The ground state's moments on plutonium are the spins alone, without the orbital moments that spin–orbit coupling brings. The real moments on plutonium, and their order, may be quite different, or they may vanish."]}, "run_times": {"this_property": ["HSE06 single point with band energies, 2 runs (18 atoms, 3×3×3 k-mesh, bands at 8 k-points, spin-polarised): 15 to 23 min each on 16 vCPUs (Intel Xeon).", "PBEsol+U single point, 2 runs (18 atoms, 8 k-points, spin-polarised): 12 to 48 s each on 4 vCPUs (Intel Xeon).", "PBEsol+U single point (18 atoms, 8 k-points, spin-polarised): 15 s on 16 vCPUs (AMD EPYC).", "PBEsol+U search for the lowest filling of the orbitals (18 atoms, 8 k-points, spin-polarised, light settings): 78 s on 4 vCPUs (Intel Xeon).", "Together these used 10 vCPU-hours."]}}